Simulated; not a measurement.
{"formula": "Ba3Al2(HPO3)6", "space_group": "R-3", "property": "refractive index and optical absorption", "method": {"name": "r²SCAN by independent particles, moved to HSE06's gap, without excitons, local fields, phonons or spin–orbit coupling", "program": "dft", "known_error": "In our tests on 54 crystals with direct gaps over 1.2 eV, it missed the refractive index measured below the gap by 3% on average, while Abbe numbers were about a quarter too high, and absorption near the edge was often only half the measured."}, "notes": ["The onsets share the error of HSE06's gap. In our tests on 19 crystals other than halides to which it gave over 6 eV, HSE06 missed the measured gap, mostly an edge of absorption, by 0.65 eV on average, and was usually too narrow.", "The remaining notes are on the crystal's structure and ground state.", "The gap in r²SCAN is typically 20 to 30% too narrow, by our tests."], "structure": {"cell": {"a": 15.614, "c": 12.468}, "sites": [["Ba", "18f", 0.0088, 0.2604, 0.9173], ["Al", "3a", 0, 0, 0], ["Al", "9e", 0.5, 0, 0], ["H", "18f", 0.0259, 0.8832, 0.5606], ["H", "18f", 0.0347, 0.9296, 0.7521], ["P", "18f", 0.0203, 0.1511, 0.1799], ["P", "18f", 0.05, 0.808, 0.5519], ["O", "18f", 0.0276, 0.5263, 0.2854], ["O", "18f", 0.0406, 0.2877, 0.4053], ["O", "18f", 0.0468, 0.8112, 0.8584], ["O", "18f", 0.058, 0.1152, 0.0853], ["O", "18f", 0.0614, 0.7942, 0.4322], ["O", "18f", 0.1109, 0.5568, 0.91]], "relaxed_in": "r²SCAN", "starting_structure": "a measured one from the Crystallography Open Database"}, "values": {"refractive_index_at_long_wavelengths": 1.64, "electronic_permittivity": 2.71, "refractive_index_at_589_nm": 1.66, "refractive_index_at_589_nm_by_polarisation": {"across c": 1.66, "along c": 1.65}, "birefringence_at_long_wavelengths": 0.006, "birefringence_at_589_nm": 0.006, "abbe_number": 70, "onset_of_direct_absorption_at_1_per_μm_eV": 7.47, "onset_above_band_gap_eV": 0.36, "onset_of_direct_absorption_at_10_per_μm_eV": 8.29, "direct_absorption_at_589_nm_per_μm": 0, "efficiency_of_an_ideal_solar_cell_0.5_μm_thick_by_direct_absorption_percent": 0.0}, "ground_state": {"method": "r²SCAN", "program": "dft", "energy_above_hull_meV_per_atom": 0, "magnetic_order": "none"}, "notes_on_the_results": {"notes": ["Every transition is moved up by 1.00 eV, which makes the least direct gap 7.26 eV, as in HSE06. The band gap in HSE06 is 7.11 eV, and without phonons nothing is absorbed between the two.", "The transition across r²SCAN's least direct gap, at Γ, is forbidden or nearly so: its Kane energy 2|p|²/m is under 0.01 eV. The first transition at that point whose mean Kane energy is 1 eV or more lies 0.23 eV higher.", "The polarisations' onsets lie close together: their spread, from where one reaches 1 per μm to where all do, is 0.05 eV.", "Up to 14 eV, the mean ε₂, smoothed by 0.1 eV, has peaks of 0.25 at 7.7 eV and 3.5 at 10.6 eV."]}, "run_times": {"this_property": ["HSE06 single point (70 atoms, 2×2×2 k-mesh): 19 s on 32 vCPUs (Intel Xeon).", "r²SCAN single point with independent-particle optics (70 atoms, 3×3×3 k-mesh, 417 bands, k·p interpolation between the k-points): 62 s on 16 vCPUs (AMD EPYC).", "r²SCAN single point with independent-particle optics (70 atoms, 3×3×3 k-mesh, 1 k-point for the optics, 165 empty bands): 36 s on 16 vCPUs (AMD EPYC).", "Together these used 36 vCPU-minutes."]}}